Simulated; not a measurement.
{"formula": "ScCoPdIn", "space_group": "F-43m", "property": "altermagnetism and spin splitting", "method": {"name": "r²SCAN", "program": "dft", "known_error": "Its classing of a given order agreed with a second analysis for all 137 antiferromagnets in our tests, so it is as sure as the calculated order and structure."}, "notes": ["The remaining notes are on the crystal's structure and ground state.", "r²SCAN puts the magnetic metals Cr, Fe and Co too low in energy beside many of their compounds, so one that has been made can seem unstable, most of all where that element is among its competing phases.", "r²SCAN can give a metal moments that are too large, or that the real one lacks, and can choose the wrong order."], "values": {"is_altermagnet": false, "largest_spin_moment_within_a_sphere_μB": 1.66}, "structure": {"cell": {"a": 6.421}, "sites": [["Sc", "4a", 0, 0, 0], ["Co", "4c", 0.25, 0.25, 0.25], ["Pd", "4d", 0.75, 0.75, 0.75], ["In", "4b", 0.5, 0.5, 0.5]], "relaxed_in": "r²SCAN", "starting_structure": "a calculated one from the Open Quantum Materials Database"}, "ground_state": {"method": "r²SCAN", "program": "dft", "energy_above_hull_meV_per_atom": 42, "magnetic_order": "antiferromagnetic"}, "notes_on_the_results": {"notes": ["In the calculated order, spins are opposed in 2/3 of the Co–Co pairs at 4.54 Å and in none at 6.42 Å. The real crystal's pattern can be another.", "It isn't an altermagnet, since a translation takes one spin's atoms to the other's, which makes the two spins' bands the same at every k-point. None of the orders that were searched is one."]}}